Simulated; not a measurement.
{"formula": "LiCoO2", "space_group": "R-3m", "property": "a first look at the mean thermal expansion and, from orthorhombic up, each axis's", "method": {"name": "quasi-harmonic phonons in a learned potential, starting from the crystal as relaxed in r²SCAN+U (U = 2.3 eV on Co)", "program": "the learned potential PET-OMAD", "settings": {"potential": "PET-OMAD"}, "run_in": "PET-OMAD", "by_quantity": ["bulk modulus: PET-OMAD, Reuss's bound at 300 K, on a structure that the potential relaxed and DFT didn't", "Grüneisen parameter: PET-OMAD, quasi-harmonic to first order, on a structure that the potential relaxed and DFT didn't, at 300 K", "heat capacity: PET-OMAD, quasi-harmonic to first order, at constant pressure, on a structure that the potential relaxed and DFT didn't, at 300 K", "linear thermal expansion: PET-OMAD, quasi-harmonic to first order, on a structure that the potential relaxed and DFT didn't, at 300 K; a mean over directions"], "in_general": "The potential, not DFT, relaxes the crystal, whose phonons are calculated with it pulled and pushed. Grüneisen's relation gives the expansion, at the volume of 0 K. A potential's phonons can change erratically with strain. Which axis expands most is often wrong. The potential gives the forces and stresses. Our own scripts relax the crystal and take its compliance and force constants by finite differences, phonopy interpolates those, and the scripts sum over the modes.", "caveats": ["In our test PET-OMAD ranked the axes rightly for only 11 of 22 crystals. It leaves out electrons, spins, defects, melting and other changes of phase, and any anharmonicity beyond the modes' shift with strain.", "This first-order formula was chosen here over the full quasi-harmonic one because it matched measured expansions better, and this crystal may have been among those compared."]}, "caution": "Some of these results are doubtful; see the notes after them.", "values": {"mean_linear_thermal_expansion_at_300_K_by_a_learned_potential_in_10⁻⁶/K": 14.0, "mean_linear_thermal_expansion_from_300_to_1000_K_by_a_learned_potential_in_10⁻⁶/K": null, "mean_Grüneisen_parameter_at_300_K_by_a_learned_potential": 1.56, "thermal_pressure_coefficient_at_300_K_by_a_learned_potential_in_MPa/K": 5.9, "Reuss_bulk_modulus_at_300_K_by_a_learned_potential_in_GPa": "136.3 (and 149.9 at 0 K without vibrations)", "heat_capacity_at_constant_pressure_at_300_K_by_a_learned_potential_in_J/(K·mol_of_atoms)": 18.6, "thermal_expansion_along_a_at_300_K_by_a_learned_potential_in_10⁻⁶/K": 10.2, "thermal_expansion_along_b_at_300_K_by_a_learned_potential_in_10⁻⁶/K": 10.2, "thermal_expansion_along_c_at_300_K_by_a_learned_potential_in_10⁻⁶/K": 21.5}, "structure": {"cell": {"a": 2.807, "c": 14.002}, "sites": [["Li", "3a", 0, 0, 0], ["Co", "3b", 0, 0, 0.5], ["O", "6c", 0, 0, 0.2398]], "relaxed_in": "r²SCAN+U (U = 2.3 eV on Co)", "starting_structure": "a measured one from the Crystallography Open Database"}, "notes_on_the_results": {"notes": ["Thermal expansion, quasi-harmonic to first order, in the learned potential PET-OMAD, which learned PBEsol. The potential itself relaxed the crystal, to 7.89 Å³ per atom, and every value here is for that structure, which DFT didn't relax. The phonons are on a dense mesh, with the crystal pulled and pushed a little. The axes are those of its cell in R-3m, with a = 2.81 and c = 13.82 Å. The values along them are very unsure: the length of our pulls alone can part two equivalent directions by 10 × 10⁻⁶/K, as it did when hcp Zr was treated as orthorhombic. In our test PET-OMAD ranked the axes rightly for only 11 of 22 crystals. It leaves out electrons, spins, defects, melting and other changes of phase, and any anharmonicity beyond the modes' shift with strain.", "At 300 K the mean linear coefficient is 14.0 × 10⁻⁶/K: 10.2 across c and 21.5 along c. The mean coefficient is 3.7 at 100 K, 10.5 at 200 K, 15.7 at 400 K, 16.6 at 500 K and 17.4 at 700 K. By 1000 K its length along an axis has changed by over 1.7%, beyond which this first-order theory isn't trusted. At face value, and if the crystal stays solid, it gives an average of 16.9 from 300 to 1000 K, which isn't counted as a result. The modes and the stiffness are kept as at 0 K, so a real crystal's coefficient usually rises further when hot.", "At 300 K the coefficient is the mean Grüneisen parameter, 1.56, times the heat capacity, 3.79 J/(K cm³), over three times the bulk modulus, 140.5 GPa by Reuss's bound, all at the volume that zero-point motion gives at 0 K. The first two multiply to the thermal pressure coefficient, by which the pressure rises at fixed volume: 5.90 MPa/K.", "The lowest third of the modes, at 251 cm⁻¹ on average and with 43% of their kinetic energy on Li, have a Grüneisen parameter of 1.90, and add 6.8 × 10⁻⁶/K to the mean coefficient. For the middle third (422 cm⁻¹, 50% on O) those are 1.60 and 4.7, and for the highest (531 cm⁻¹, 82% on O) 1.01 and 2.5.", "If the cell were held, the thermal pressure would grow by 5.91 across c and 5.89 along c, in MPa/K. The compliances that turn that into strain, at the volume of 0 K, are S₁₁ + S₁₂ = 2.26, S₁₃ = −0.53 and S₃₃ = 4.72 per TPa.", "Zero-point motion changes the static crystal's volume by +1.44%, and warming to 300 K by a further +0.63%. That takes the bulk modulus from the static crystal's 149.9 GPa to 136.3. The heat capacity at 300 K is 18.3 J/(K·mol of atoms) at constant volume, and 18.6 at constant pressure."], "on_the_method": {"caveats": ["The phonons are on a dense mesh, with the crystal pulled and pushed a little. The axes are those of its cell in R-3m, with a = 2.81 and c = 13.82 Å. The values along them are very unsure: the length of our pulls alone can part two equivalent directions by 10 × 10⁻⁶/K, as it did when hcp Zr was treated as orthorhombic."]}}, "run_times": {"this_calculation": ["The learned potential PET-OMAD, relaxation (4 atoms): 8 s on 4 vCPUs (AMD EPYC).", "The learned potential PET-OMAD, relaxation, and quasi-harmonic phonons in supercells (4-atom unit cell): 32 s on 4 vCPUs (AMD EPYC).", "Together these used 2.7 vCPU-minutes."]}}